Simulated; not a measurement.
{"material": "ZrO2 with Gd on 3.12% of the cation sites and F on 1.56% of the anion sites, stress-free", "wanted": "its permittivity, stiffness and piezoelectric constants", "series": ["Fluorite oxides with 1 Gd on cation sites and 1 F on anion sites, in a cell of 32 formula units, stress-free: the host changes", "ZrO2 with 1 X on cation sites and 1 F on anion sites, in a cell of 32 formula units, stress-free: the element X changes", "ZrO2 with n Gd on cation sites and n F on anion sites, in a cell of 32 formula units, stress-free: the number n changes"], "method": "Plane-wave PAW DFT in our DFT code, at 0 K, in a neutral periodic cell of 32 formula units, Zr31GdO63F, with a smooth cutoff centred at 570 eV (510 in HSE06). Structures were searched with the learned potential PET-MAD, and relaxed on the forces of r²SCAN+rVV10. The cations are in one fixed quasi-random arrangement. Vacancies and guest anions are on the lowest sites that a search of each stress-free phase found. The search for the tetragonal phase leans against forms in which Hf and Zr lose their eighth bond, so such a form can lie lower. The cell's edges are relaxed and its angles held, but for the monoclinic one. The 4f shell of Gd is held in the core. Values in r²SCAN, PBEsol, LDA and HSE06 are each relaxed again in that functional, on its own lattice. Gaps are between the last filled and the first empty level on four k-points that include Γ, after a search for lower electronic states. Optical permittivities and Born charges are by perturbation theory, on k-points that our DFT code refines. The ions' harmonic response, the stiffness and the Berry phases are by finite differences on the k-point (¼, ¼, ¼), and in HSE06 on those four points.", "definitions": "Permittivities are relative and at fixed strain, stiffnesses are at fixed field, and piezoelectric constants are the proper ones. All are those of one domain, with no part from moving walls, hopping defects or a change of phase. Axes 1, 2 and 3 are x, y and z, which lie along or near each cell's a, b and c. In the polar phase a is the long axis, and c points along the polarisation as counted from the fluorite structure. The tetragonal phase has a cell like the fluorite's, and its fourfold axis is that of its largest shift, which is usually a. d33f is along c, with the plane across it clamped. A mean is a third of the trace. The effective polar frequency is that at which one vibration with all the Born charges' strength would give the ions' part of the permittivity. The shifts are means along axis 3, for a field or a strain along it, and linearity is tested only there. Coordinations are Hoppe's effective ones.", "known_errors": ["Mean errors of r²SCAN+rVV10 against measurements at room temperature, with marks that were set beforehand: monoclinic and polar fluorites' static permittivity, 17% on 4 values (mark 25%); bulk yttria-stabilised zirconia's static permittivity, 21% on 4 values (mark 20%) and 44% on 1 change with doping, which misses; doped tetragonal and cubic films' static permittivity, 41% on 6 values (mark 25%), which misses; yttria-stabilised zirconia's optical permittivity, 9% on 1 value (mark 10%).", "For HfO2 and its alloys alone, the sizes were off by these amounts: static permittivity −31 to +145% (8 values).", "For ZrO2 and its alloys alone, the sizes were off by these amounts: static permittivity −11 to +27% (6 values); optical permittivity +9% (1 value).", "Laboratories differ by up to about half on these permittivities. Stiffnesses, piezoelectric constants, strained films and uncompensated vacancies weren't checked against measurements.", "Against denser k-meshes, in one or two doped cells, the semilocal permittivities, stiffnesses and e33 moved by 0.2% at most, and the shears' e by under 2%, but the one k-point splits tetragonal HfO2's two equal principal values by up to 6%.", "In 16 polar cells VASP, along our DFT code's patterns of shifts, differed on average by 2.9% in the ions' part of ε33, 3.7% in e33 and 0.6% in C33.", "In 3 doped hafnias, the standard deviation between two or three quasi-random arrangements was 0 to 2% in the monoclinic phase's mean static permittivity, 1 to 5% in the polar one's, 18 to 39% in the tetragonal one's and 7 to 43% in e33.", "In 5 doped zirconias, the standard deviation between two or three quasi-random arrangements was 0 to 1% in the monoclinic phase's mean static permittivity, 1 to 10% in the polar one's, 2 to 7% in the tetragonal one's and 3 to 32% in e33."], "phases": {"polar orthorhombic (Pca2₁)": {"mean_static_permittivity": {"r²SCAN+rVV10": 24.9, "r²SCAN": 25.7, "PBEsol": 26.2, "LDA": 24.4, "HSE06": 24.7}, "static_permittivity_11_22_33": {"r²SCAN+rVV10": [21.2, 26.6, 26.8], "r²SCAN": [21.7, 27.7, 27.7], "PBEsol": [22.4, 28.6, 27.5], "LDA": [21.1, 26.5, 25.6], "HSE06": [20.9, 26.6, 26.6]}, "mean_optical_permittivity": {"r²SCAN+rVV10": 5.0, "r²SCAN": 4.98, "PBEsol": 5.45, "LDA": 5.44, "HSE06": 4.64}, "e33_C_per_m2": {"r²SCAN+rVV10": -1.65, "r²SCAN": -1.47, "PBEsol": -1.53, "LDA": -1.75, "HSE06": -1.39}, "e31_C_per_m2": {"r²SCAN+rVV10": -1.65, "r²SCAN": -1.91, "PBEsol": -1.54, "LDA": -1.18, "HSE06": -1.99}, "e32_C_per_m2": {"r²SCAN+rVV10": -1.88, "r²SCAN": -1.87, "PBEsol": -1.77, "LDA": -1.69, "HSE06": -1.77}, "e15_C_per_m2": {"r²SCAN+rVV10": -0.25, "r²SCAN": -0.3, "PBEsol": -0.26, "LDA": -0.18, "HSE06": -0.32}, "e24_C_per_m2": {"r²SCAN+rVV10": 0.73, "r²SCAN": 0.73, "PBEsol": 0.77, "LDA": 0.77, "HSE06": 0.64}, "d33_pm_per_V": {"r²SCAN+rVV10": -2.7, "r²SCAN": -1.9, "PBEsol": -2.5, "LDA": -3.5, "HSE06": -1.6}, "d31_pm_per_V": {"r²SCAN+rVV10": -2.4, "r²SCAN": -3.8, "PBEsol": -2.3, "LDA": -0.6, "HSE06": -4.4}, "d32_pm_per_V": {"r²SCAN+rVV10": -3.1, "r²SCAN": -2.9, "PBEsol": -3.0, "LDA": -2.9, "HSE06": -2.5}, "d15_pm_per_V": {"r²SCAN+rVV10": -2.9, "r²SCAN": -3.8, "PBEsol": -3.1, "LDA": -2.0, "HSE06": -4.1}, "d24_pm_per_V": {"r²SCAN+rVV10": 8.4, "r²SCAN": 8.7, "PBEsol": 9.6, "LDA": 9.1, "HSE06": 7.3}, "d33f_pm_per_V": {"r²SCAN+rVV10": -4.48, "r²SCAN": -3.94, "PBEsol": -4.29, "LDA": -4.75, "HSE06": -3.57}, "C11_C22_C33_GPa": {"r²SCAN+rVV10": [368, 382, 368], "r²SCAN": [346, 381, 373], "PBEsol": [358, 370, 358], "LDA": [395, 389, 368], "HSE06": [343, 397, 390]}, "C23_C13_C12_GPa": {"r²SCAN+rVV10": [125, 109, 145], "r²SCAN": [126, 102, 134], "PBEsol": [125, 111, 144], "LDA": [133, 128, 164], "HSE06": [130, 99, 132]}, "C44_C55_C66_GPa": {"r²SCAN+rVV10": [86, 87, 122], "r²SCAN": [84, 81, 117], "PBEsol": [80, 82, 117], "LDA": [85, 91, 126], "HSE06": [88, 80, 118]}, "Hill_bulk_and_shear_moduli_GPa": {"r²SCAN+rVV10": [208, 107], "r²SCAN": [202, 104], "PBEsol": [205, 101], "LDA": [222, 107], "HSE06": [205, 106]}, "gap_eV": {"r²SCAN+rVV10": 4.41, "r²SCAN": 4.41, "PBEsol": 3.88, "LDA": 3.91, "HSE06": 5.58}, "lattice_constants_A": {"r²SCAN+rVV10": [5.281, 5.073, 5.098], "r²SCAN": [5.297, 5.084, 5.113], "PBEsol": [5.267, 5.062, 5.086], "LDA": [5.222, 5.028, 5.045], "HSE06": [5.28, 5.07, 5.099]}, "what_explains_them_in_r²SCAN+rVV10": {"volume_per_cation_site_A3": 34.15, "density_g_per_cm3": 6.097, "by_element": {"Gd": {"coordination": 6.9, "bond_A": 2.28, "bader_charge_e": 2.22, "mean_born_charge_e": 4.06, "shift_against_O_pm_per_MV_per_cm": 1.07, "shift_against_O_pm_per_percent_of_strain": -2.07}, "Zr": {"coordination": 6.7, "bond_A": 2.147, "bader_charge_e": 2.69, "mean_born_charge_e": 5.36, "shift_against_O_pm_per_MV_per_cm": 0.89, "shift_against_O_pm_per_percent_of_strain": -1.16}, "O": {"coordination": 3.4, "bond_A": 2.148, "bader_charge_e": -1.35, "mean_born_charge_e": -2.68}, "F": {"coordination": 3.0, "bond_A": 2.216, "bader_charge_e": -0.82, "mean_born_charge_e": -1.57, "shift_against_O_pm_per_MV_per_cm": -0.75, "shift_against_O_pm_per_percent_of_strain": 2.39}}, "largest_shear_stress_that_the_held_shape_leaves_GPa": 0.4, "anions'_mean_polar_shift_A": 0.287, "vacancies'_and_guest_anions'_sites": [{"what": "F", "bonded_sites": ["Gd", "Zr", "Zr"], "nearest_dopant_A": 2.0}], "effective_polar_frequency_per_cm": 303, "ions'_part_of_the_permittivity_33": {"linear": 21.9, "between fields of ±1 MV/cm": 21.9}, "with_the_ions_clamped": {"e33_C_per_m2": 0.64, "C33_GPa": 417}, "ions'_part_of_e33_C_per_m2": {"linear": -2.29, "between strains of ±0.5%": -2.29}}}, "tetragonal (P4₂/nmc)": {"mean_static_permittivity": {"r²SCAN+rVV10": 49.5, "r²SCAN": 58.9, "PBEsol": 52.7, "LDA": 40.1, "HSE06": 56.1}, "static_permittivity's_principal_values": {"r²SCAN+rVV10": [18.5, 62.7, 67.2], "r²SCAN": [18.3, 75.4, 83.0], "PBEsol": [19.9, 66.3, 72.0], "LDA": [20.5, 48.8, 51.0], "HSE06": [18.7, 71.1, 78.5]}, "mean_optical_permittivity": {"r²SCAN+rVV10": 5.05, "r²SCAN": 5.02, "PBEsol": 5.52, "LDA": 5.53, "HSE06": 4.69}, "Hill_bulk_and_shear_moduli_GPa": {"r²SCAN+rVV10": [190, 75]}, "gap_eV": {"r²SCAN+rVV10": 4.57, "r²SCAN": 4.59, "PBEsol": 3.99, "LDA": 3.94, "HSE06": 5.72}, "lattice_constants_A": {"r²SCAN+rVV10": [5.212, 5.095, 5.095], "r²SCAN": [5.239, 5.106, 5.106], "PBEsol": [5.19, 5.082, 5.082], "LDA": [5.121, 5.043, 5.043], "HSE06": [5.215, 5.089, 5.089]}, "share_of_Hf_and_Zr_with_eight_bonds_of_those_that_vacancies_allow": {"r²SCAN+rVV10": 1.0, "r²SCAN": 1.0, "PBEsol": 1.0, "LDA": 1.0, "HSE06": 1.0}, "what_explains_them_in_r²SCAN+rVV10": {"volume_per_cation_site_A3": 33.82, "density_g_per_cm3": 6.156, "by_element": {"Gd": {"coordination": 7.6, "bond_A": 2.308, "bader_charge_e": 2.23, "mean_born_charge_e": 4.08, "shift_against_O_pm_per_MV_per_cm": 1.65}, "Zr": {"coordination": 6.6, "bond_A": 2.155, "bader_charge_e": 2.7, "mean_born_charge_e": 5.43, "shift_against_O_pm_per_MV_per_cm": 2.39}, "O": {"coordination": 3.3, "bond_A": 2.157, "bader_charge_e": -1.35, "mean_born_charge_e": -2.71}, "F": {"coordination": 3.4, "bond_A": 2.283, "bader_charge_e": -0.82, "mean_born_charge_e": -1.64, "shift_against_O_pm_per_MV_per_cm": -2.41}}, "anions'_mean_tetragonal_shift_along_a_b_c_A": [0.26, 0.02, 0.02], "vacancies'_and_guest_anions'_sites": [{"what": "F", "bonded_sites": ["Gd", "Zr", "Zr", "Zr"], "nearest_dopant_A": 2.1}], "effective_polar_frequency_per_cm": 205, "ions'_part_of_the_permittivity_33": {"linear": 59.7, "between fields of ±1 MV/cm": 59.6}}}, "monoclinic (P2₁/c)": {"mean_static_permittivity": {"r²SCAN+rVV10": 19.7, "r²SCAN": 20.0, "PBEsol": 20.5, "LDA": 19.3, "HSE06": 19.2}, "static_permittivity's_principal_values": {"r²SCAN+rVV10": [16.1, 20.7, 22.1], "r²SCAN": [16.5, 21.0, 22.4], "PBEsol": [16.8, 21.4, 23.1], "LDA": [15.9, 20.2, 21.9], "HSE06": [16.2, 19.9, 21.4]}, "mean_optical_permittivity": {"r²SCAN+rVV10": 4.84, "r²SCAN": 4.8, "PBEsol": 5.24, "LDA": 5.24, "HSE06": 4.47}, "Hill_bulk_and_shear_moduli_GPa": {"r²SCAN+rVV10": [166, 91]}, "gap_eV": {"r²SCAN+rVV10": 4.18, "r²SCAN": 4.19, "PBEsol": 3.63, "LDA": 3.63, "HSE06": 5.34}, "lattice_constants_A": {"r²SCAN+rVV10": [5.302, 5.143, 5.24], "r²SCAN": [5.343, 5.169, 5.233], "PBEsol": [5.308, 5.143, 5.218], "LDA": [5.252, 5.1, 5.189], "HSE06": [5.336, 5.166, 5.206]}, "what_explains_them_in_r²SCAN+rVV10": {"angles_deg": [90.0, 90.0, 99.1], "volume_per_cation_site_A3": 35.27, "density_g_per_cm3": 5.902, "by_element": {"Gd": {"coordination": 6.9, "bond_A": 2.273, "bader_charge_e": 2.21, "mean_born_charge_e": 4.0, "shift_against_O_pm_per_MV_per_cm": 0.47}, "Zr": {"coordination": 6.7, "bond_A": 2.143, "bader_charge_e": 2.68, "mean_born_charge_e": 5.29, "shift_against_O_pm_per_MV_per_cm": 0.57}, "O": {"coordination": 3.4, "bond_A": 2.146, "bader_charge_e": -1.34, "mean_born_charge_e": -2.64}, "F": {"coordination": 2.9, "bond_A": 2.206, "bader_charge_e": -0.81, "mean_born_charge_e": -1.55, "shift_against_O_pm_per_MV_per_cm": -0.04}}, "largest_shear_stress_that_the_held_shape_leaves_GPa": 0.4, "vacancies'_and_guest_anions'_sites": [{"what": "F", "bonded_sites": ["Gd", "Zr", "Zr"], "nearest_dopant_A": 2.0}], "effective_polar_frequency_per_cm": 346, "ions'_part_of_the_permittivity_33": {"linear": 15.8, "between fields of ±1 MV/cm": 15.8}}}}, "changes": {"from": "ZrO2, stress-free", "the polar phase's mean static permittivity": {"r²SCAN+rVV10": -0.1, "r²SCAN": -0.1, "PBEsol": -0.2, "LDA": -0.1, "HSE06": -0.1, "methods_agree_on_the_sign": "too close to tell"}, "the polar phase's e33, in C/m²": {"r²SCAN+rVV10": 0.01, "r²SCAN": 0.01, "PBEsol": 0.03, "LDA": 0.03, "HSE06": 0.02, "methods_agree_on_the_sign": "too close to tell"}, "the polar phase's d33 with its plane clamped, in pm/V": {"r²SCAN+rVV10": -0.05, "r²SCAN": -0.04, "PBEsol": 0.0, "LDA": 0.01, "HSE06": -0.01, "methods_agree_on_the_sign": "too close to tell"}, "the tetragonal phase's mean static permittivity": {"r²SCAN+rVV10": 0.8, "r²SCAN": 2.1, "PBEsol": 1.2, "LDA": -0.1, "HSE06": 3.8, "methods_agree_on_the_sign": "too close to tell"}, "the monoclinic phase's mean static permittivity": {"r²SCAN+rVV10": -0.1, "r²SCAN": -0.1, "PBEsol": -0.1, "LDA": -0.2, "HSE06": 0.0, "methods_agree_on_the_sign": "too close to tell"}}, "r²SCAN+rVV10_structure_of_the_polar_phase": {"cell_A": [[10.563, 0.0, 0.0], [0.0, 10.145, 0.0], [0.0, 0.0, 10.196]], "fractional_positions": {"Gd": "0.9850 0.9864 0.9956", "Zr": "0.9841 0.9915 0.4998; 0.0148 0.7556 0.7479; 0.0147 0.7585 0.2501; 0.9852 0.4908 0.9997; 0.9828 0.4928 0.5028; 0.0153 0.2582 0.7482; 0.0127 0.2663 0.2608; 0.7643 0.9905 0.7471; 0.7650 0.9915 0.2501; 0.7339 0.7584 0.0010; 0.7349 0.7586 0.4993; 0.7648 0.4900 0.7515; 0.7652 0.4930 0.2488; 0.7331 0.2576 0.0006; 0.7325 0.2575 0.4999; 0.4840 0.9915 0.9997; 0.4837 0.9908 0.5005; 0.5158 0.7575 0.7501; 0.5152 0.7599 0.2503; 0.4871 0.4934 0.9995; 0.4848 0.4917 0.4998; 0.5159 0.2570 0.7496; 0.5153 0.2583 0.2503; 0.2643 0.9889 0.7511; 0.2651 0.9912 0.2513; 0.2357 0.7566 0.9993; 0.2344 0.7587 0.4994; 0.2655 0.4915 0.7483; 0.2661 0.4931 0.2503; 0.2429 0.2646 0.9980; 0.2357 0.2578 0.4994", "O": "0.8616 0.8495 0.8685; 0.8842 0.8551 0.6223; 0.8663 0.8578 0.3754; 0.8755 0.8460 0.1289; 0.9343 0.5861 0.8178; 0.8161 0.5907 0.5708; 0.9332 0.5899 0.3207; 0.8149 0.5862 0.0663; 0.8658 0.3533 0.8756; 0.8830 0.3555 0.6246; 0.8653 0.3570 0.3762; 0.8875 0.3562 0.1267; 0.9286 0.0911 0.8025; 0.8130 0.0874 0.5621; 0.9352 0.0913 0.3157; 0.8103 0.0950 0.0752; 0.6146 0.8932 0.8745; 0.6331 0.8924 0.6235; 0.6151 0.8938 0.3747; 0.6319 0.8958 0.1243; 0.6813 0.6567 0.8202; 0.5666 0.6592 0.5690; 0.6841 0.6605 0.3186; 0.5665 0.6600 0.0711; 0.6149 0.3930 0.8740; 0.6339 0.3931 0.6246; 0.6156 0.3945 0.3743; 0.6351 0.3934 0.1247; 0.6808 0.1577 0.8205; 0.5657 0.1585 0.5708; 0.6815 0.1602 0.3201; 0.5611 0.1614 0.0689; 0.3673 0.8547 0.8747; 0.3836 0.8557 0.6248; 0.3657 0.8561 0.3749; 0.3853 0.8578 0.1246; 0.4332 0.5899 0.8200; 0.3166 0.5902 0.5694; 0.4340 0.5911 0.3198; 0.3174 0.5894 0.0698; 0.3668 0.3563 0.8731; 0.3848 0.3551 0.6232; 0.3653 0.3567 0.3732; 0.3866 0.3581 0.1232; 0.4298 0.0913 0.8207; 0.3153 0.0901 0.5705; 0.4323 0.0910 0.3212; 0.3097 0.0912 0.0701; 0.1229 0.8828 0.8668; 0.1334 0.8941 0.6218; 0.1154 0.8942 0.3743; 0.1394 0.8875 0.1280; 0.1822 0.6529 0.8207; 0.0672 0.6591 0.5695; 0.1834 0.6593 0.3204; 0.0657 0.6584 0.0695; 0.1170 0.3902 0.8767; 0.1345 0.3927 0.6255; 0.1158 0.3968 0.3780; 0.1364 0.3915 0.1267; 0.1773 0.1531 0.8290; 0.0661 0.1618 0.5659; 0.1819 0.1615 0.3171", "F": "0.0658 0.1723 0.0747"}}, "run_times": ["one phase's search with PET-MAD, and its r²SCAN+rVV10 relaxations in our DFT code, 6 runs (96 atoms): 407 to 1,339 s each on 8 vCPUs (AMD EPYC, Intel Xeon).", "r²SCAN+rVV10 relaxations and responses to fields and strains, for 3 phases, in our DFT code (96 atoms): 3,520 s on 16 vCPUs (Intel Xeon).", "the phases relaxed again in r²SCAN, in our DFT code, with steps from PET-MAD (96 atoms): 258 s on 8 vCPUs (AMD EPYC 9755).", "r²SCAN relaxations and responses to fields and strains, for 3 phases, in our DFT code (96 atoms): 1,386 s on 16 vCPUs (AMD EPYC).", "the phases relaxed again in PBEsol, in our DFT code, with steps from PET-MAD (96 atoms): 164 s on 8 vCPUs (AMD EPYC 9755).", "PBEsol relaxations and responses to fields and strains, for 3 phases, in our DFT code (96 atoms): 2,237 s on 16 vCPUs (Intel Xeon Platinum 8488C).", "the phases relaxed again in LDA, in our DFT code, with steps from PET-MAD (96 atoms): 231 s on 8 vCPUs (AMD EPYC 9755).", "LDA relaxations and responses to fields and strains, for 3 phases, in our DFT code (96 atoms): 1,295 s on 16 vCPUs (Intel Xeon).", "HSE06 relaxations and responses to fields and strains, for 3 phases, in our DFT code (96 atoms): 375 s on one H100."]}